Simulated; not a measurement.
{"molecule": "ZnMe(vinyl)", "what": "How methyl(vinyl)zinc ionises, takes up an electron and breaks into ions, in the gas", "formula": "C3H6Zn", "ligands": {"Me": "methyl", "vinyl": "vinyl"}, "about": "Each species is calculated as one molecule in vacuum, in its lowest form found. Molecules are chosen to fill series, and some have never been made.", "series": ["The ions of MMe(vinyl), in the gas", "The ions of Zn(vinyl)X, in the gas", "The ions of ZnMeX, in the gas", "The ions of ZnMe₂₋ₙ(vinyl)ₙ, in the gas", "Ions by the loss of Me from MMe(vinyl), in the gas", "Ions by the loss of X from Zn(vinyl)X, in the gas", "Ions by the loss of Me from ZnMeX, in the gas", "Ions by the loss of vinyl from MMe(vinyl), in the gas", "Ions by the loss of vinyl from Zn(vinyl)X, in the gas", "Ions by the loss of X from ZnMeX, in the gas"], "method": {"program": "PySCF 2.15.1, with density fitting. Our own code converges most of its orbitals, by direct minimisation, moves the atoms, and does some of its sums in a faster order.", "structures": "Relaxed in ωB97X-D3(BJ) and def2-TZVP (def2-SVP on C and H past 12 atoms), with core potentials beyond Kr, and with diffuse s and p functions for an anion. Differences of its forces gave the harmonic vibrations. Hirshfeld's charges and spins rest on spherical, spin-restricted Hartree–Fock atoms in their ground configurations, with fractional fillings.", "search": "A neutral's shapes, conformers and spins were searched with the learned potential OrbMol-v2, and then with DFT. Each ion was relaxed in its likely spins, first in def2-SVP, from the neutral's structure, from forms that the potential proposed and, with up to 8 atoms, from stretched and bent ones. It's the lowest form that any start reached, even if its bonds changed. Other isomers weren't searched for, and may lie lower.", "energies": "Differences of single points on those structures, with all electrons and scalar relativity (X2C), in x2c-TZVPPall with diffuse s, p and d functions (on H, x2c-TZVPall with a diffuse s). Each electronic state is the lowest found in ωB97X-D3(BJ), and the other methods start from it. Open shells are unrestricted, and so is a singlet where that was found to lower it. The main method is ωB97M-V, whose VV10 term is added after convergence, and B2GP-PLYP is a double hybrid. Each species has the spin that is lowest in ωB97M-V, unless all three other functionals put another lower. PBE0, and r²SCAN more so, tend to spread a hole or an extra electron too widely, which makes such ions too stable. An anion counts only if it holds its electron, in ωB97M-V and at its own structure, since the energy of one that doesn't depends on the basis.", "CCSD(T)": "On BHandHLYP's determinant of the same state, in x2c-QZVPPall with diffuse s to f functions (on H, x2c-TZVPPall with diffuse s and p). The empty orbitals are cut to the natural ones with fillings over about 10⁻⁴, and MP2 adds the rest. The valence is correlated, with the outer core of groups 1 to 12 and the filled d shell of groups 13 and 14. It isn't extrapolated to a complete basis.", "shared_terms": "Every method's value includes the same spin–orbit shift, from two-component X2C with Boettger's screening, in a split-valence basis, with 30% exact and 70% non-collinear Slater exchange, whose spin part is scaled where a transition metal's spin would otherwise change. In tests that scaling itself lowered a state by up to 0.14 eV (2% of an ionisation energy), and which states had it isn't recorded. The shift can also miss much of a degenerate level's lowering, which matters most in small radicals of heavy metals. Adiabatic values and thresholds are for 0 K, with the same unscaled zero-point energies. Vertical ones have none. An affinity is positive where the anion lies below the neutral.", "neutrals_whose_search_was_refined_in_PBE0-D3(BJ)_in_dft": ["ZnMe(vinyl)", "Zn(vinyl)", "CH3", "ZnMe", "C2H3"]}, "checks_against_measurements": ["On 58 measured vertical ionisation energies of main-group molecules (all closed-shell, and mostly halides, hydrides and organics), ωB97M-V is off by a mean of 0.14 eV (1.3%), which passes the limit of 3% that was set beforehand, as do its trends. It had no case like this one, so this counts as unchecked.", "On 34 measured adiabatic ionisation energies of main-group molecules (mostly small hydrides, halides and alkyls, and none of Ga, In, Sn or Zn), ωB97M-V is off by a mean of 0.16 eV (1.6%), which passes the limit of 3% that was set beforehand, as do its trends. It had no case like this one, so this counts as unchecked.", "On 16 measured thresholds of dissociative ionisation (of halomethanes, three hydrides and three carbonyls), ωB97M-V is off by a mean of 0.25 eV (2.1%), which passes the limit of 3% that was set beforehand, as do its trends. It had no case like this one, so this counts as unchecked.", "Vertical affinities and the other thresholds have no check of their own."], "check_of_the_search": "120 of these molecules, of up to 25 atoms, were drawn at random and calculated again from other starts, with twice the search. Of 63 main-group ones, 59 kept their ionisation energies and adiabatic affinity within 0.05 eV (about 0.5% of an ionisation energy), and in 1 a value changed by over 0.2 eV or only one search found the ion. Of 57 with a transition metal, 54 kept their ionisation energies and adiabatic affinity within 0.05 eV (about 0.5% of an ionisation energy), and in none a value changed by over 0.2 eV or only one search found the ion.", "check_in_a_second_code": "Psi4 1.11 repeated ωB97M-V's single points for 56 small molecules drawn at random, from its own first guess and with no search for the electronic state. Of 99 adiabatic ionisation energies and affinities, 88 agree within 0.02 eV (about 0.2% of an ionisation energy, or 1% of an affinity), and 9 differ by over 0.1 eV. In 8 of those Psi4's total energies are the higher, as they would be if it stopped in a higher state. The median difference is 0.3 meV. ", "ionisation": {"vertical_ionisation_energy": {"eV": {"ωB97M-V": 9.54, "PBE0-D3(BJ)": 9.27, "r²SCAN-D4": 9.14, "B2GP-PLYP-D3(BJ)": 9.45, "CCSD(T)": 9.55}, "agreement": "They agree on its sign, and span 0.41 eV (4% of ωB97M-V's).", "of_which_eV": {"spin–orbit": 0.0}}, "adiabatic_ionisation_energy": {"eV": {"ωB97M-V": 8.95, "PBE0-D3(BJ)": 8.78, "r²SCAN-D4": 8.69, "B2GP-PLYP-D3(BJ)": 8.93, "CCSD(T)": 9.07}, "agreement": "They agree on its sign, and span 0.38 eV (4% of ωB97M-V's).", "of_which_eV": {"zero-point": -0.07, "spin–orbit": 0.0}}, "the_ion's_relaxation_from_the_neutral's_structure_in_ωB97M-V_eV": -0.53, "the_orbital_that_is_emptied_in_ωB97M-V": {"percent_on": {"C 2p": 78, "H 1s": 10, "C 2s": 8, "beyond the free atoms' filled and partly filled shells": 5}, "rms_radius_Å": 2.2, "without_that_electron_it_is_a": "doublet"}}, "attachment": {"notes": ["At the neutral's structure, ZnMe(vinyl)⁻ isn't bound in these calculations, so no vertical affinity is given.", "No form of ZnMe(vinyl)⁻ was found that holds its electron and lies less than 1 eV above ZnMe(vinyl), in ωB97X-D3(BJ) and without zero-point energy."]}, "breaking": {"a_threshold_is": "The least energy that an electron has to bring, for two parts at rest in their lowest forms. An ion can appear later than that, since no barrier or rate of breaking is calculated, and attachment happens only at the molecule's resonances, which aren't calculated either. A negative threshold means that the step gives out energy. To break a bond into neutrals or an ion pair, an electron usually has to excite the molecule first, which can take several eV more than the energy given. Only the breaks that are listed were calculated, and another, such as one within a ligand or the loss of H2 or HX, may need less.", "breaks": [{"parts": [{"species": "Zn(vinyl)", "name": "vinylzinc", "spins": {"Zn(vinyl)": "doublet"}, "notes": ["Its ions weren't calculated here."]}, {"species": "CH3", "name": "methyl radical", "spins": {"CH3": "doublet", "CH3⁺": "singlet", "CH3⁻": "singlet"}, "in_ωB97M-V_eV": {"adiabatic ionisation energy": 9.74, "adiabatic electron affinity": 0.05}}], "thresholds": [{"bond dissociation energy at 0 K": "ZnMe(vinyl) → Zn(vinyl) + CH3", "eV": {"ωB97M-V": 3.22, "PBE0-D3(BJ)": 3.08, "r²SCAN-D4": 2.97, "B2GP-PLYP-D3(BJ)": 3.12, "CCSD(T)": 3.26}, "agreement": "They agree on its sign, and span 0.29 eV (9% of ωB97M-V's).", "of_which_eV": {"zero-point": -0.18, "spin–orbit": 0.0}}, {"dissociative ionisation": "e⁻ + ZnMe(vinyl) → Zn(vinyl) + CH3⁺ + 2 e⁻", "eV": {"ωB97M-V": 12.96, "PBE0-D3(BJ)": 13.08, "r²SCAN-D4": 13.12, "B2GP-PLYP-D3(BJ)": 12.9, "CCSD(T)": 13.07}, "agreement": "They agree on its sign, and span 0.22 eV (2% of ωB97M-V's).", "of_which_eV": {"zero-point": -0.14, "spin–orbit": 0.0}, "dissociation_energy_of_ZnMe(vinyl)⁺_into_these_in_ωB97M-V_eV": 4.01}, {"dissociative attachment": "e⁻ + ZnMe(vinyl) → Zn(vinyl) + CH3⁻", "eV": {"ωB97M-V": 3.17, "PBE0-D3(BJ)": 3.16, "r²SCAN-D4": 3.1, "B2GP-PLYP-D3(BJ)": 3.17, "CCSD(T)": 3.21}, "agreement": "They agree on its sign, and span 0.11 eV (3% of ωB97M-V's).", "of_which_eV": {"zero-point": -0.21, "spin–orbit": 0.0}}]}, {"parts": [{"species": "ZnMe", "name": "methylzinc", "spins": {"ZnMe": "doublet", "ZnMe⁺": "singlet", "ZnMe⁻": "singlet"}, "in_ωB97M-V_eV": {"adiabatic ionisation energy": 7.25, "adiabatic electron affinity": 0.81}}, {"species": "C2H3", "name": "vinyl radical", "spins": {"C2H3": "doublet", "C2H3⁺": "singlet", "C2H3⁻": "singlet"}, "in_ωB97M-V_eV": {"adiabatic ionisation energy": 8.45, "adiabatic electron affinity": 0.7}}], "thresholds": [{"bond dissociation energy at 0 K": "ZnMe(vinyl) → ZnMe + C2H3", "eV": {"ωB97M-V": 3.5, "PBE0-D3(BJ)": 3.34, "r²SCAN-D4": 3.25, "B2GP-PLYP-D3(BJ)": 3.46, "CCSD(T)": 3.6}, "agreement": "They agree on its sign, and span 0.35 eV (10% of ωB97M-V's).", "of_which_eV": {"zero-point": -0.16, "spin–orbit": 0.0}}, {"dissociative ionisation": "e⁻ + ZnMe(vinyl) → ZnMe⁺ + C2H3 + 2 e⁻", "eV": {"ωB97M-V": 10.75, "PBE0-D3(BJ)": 10.65, "r²SCAN-D4": 10.69, "B2GP-PLYP-D3(BJ)": 10.7, "CCSD(T)": 10.84}, "agreement": "They agree on its sign, and span 0.19 eV (2% of ωB97M-V's).", "of_which_eV": {"zero-point": -0.13, "spin–orbit": 0.0}, "dissociation_energy_of_ZnMe(vinyl)⁺_into_these_in_ωB97M-V_eV": 1.8}, {"dissociative ionisation": "e⁻ + ZnMe(vinyl) → ZnMe + C2H3⁺ + 2 e⁻", "eV": {"ωB97M-V": 11.95, "PBE0-D3(BJ)": 12.04, "r²SCAN-D4": 12.0, "B2GP-PLYP-D3(BJ)": 12.04, "CCSD(T)": 12.22}, "agreement": "They agree on its sign, and span 0.27 eV (2% of ωB97M-V's).", "of_which_eV": {"zero-point": -0.21, "spin–orbit": 0.0}, "dissociation_energy_of_ZnMe(vinyl)⁺_into_these_in_ωB97M-V_eV": 3.0}, {"dissociative attachment": "e⁻ + ZnMe(vinyl) → ZnMe⁻ + C2H3", "eV": {"ωB97M-V": 2.69, "PBE0-D3(BJ)": 2.59, "r²SCAN-D4": 2.52, "B2GP-PLYP-D3(BJ)": 2.7, "CCSD(T)": 2.74}, "agreement": "They agree on its sign, and span 0.22 eV (8% of ωB97M-V's).", "of_which_eV": {"zero-point": -0.21, "spin–orbit": 0.0}}, {"dissociative attachment": "e⁻ + ZnMe(vinyl) → ZnMe + C2H3⁻", "eV": {"ωB97M-V": 2.8, "PBE0-D3(BJ)": 2.82, "r²SCAN-D4": 2.78, "B2GP-PLYP-D3(BJ)": 2.86, "CCSD(T)": 2.93}, "agreement": "They agree on its sign, and span 0.15 eV (5% of ωB97M-V's).", "of_which_eV": {"zero-point": -0.18, "spin–orbit": 0.0}}, {"ion pair": "e⁻ + ZnMe(vinyl) → ZnMe⁺ + C2H3⁻ + e⁻", "eV": {"ωB97M-V": 10.05, "PBE0-D3(BJ)": 10.13, "r²SCAN-D4": 10.23, "B2GP-PLYP-D3(BJ)": 10.1, "CCSD(T)": 10.17}, "agreement": "They agree on its sign, and span 0.18 eV (2% of ωB97M-V's).", "of_which_eV": {"zero-point": -0.15, "spin–orbit": 0.0}}]}], "notes": ["Some or all of the channels that give an ion of Zn(vinyl) are missing here, and they may need much less than those given."]}, "structures": [{"species": "ZnMe(vinyl)", "spin": "singlet", "in_ωB97X-D3(BJ)": {"parts": [{"part": "Zn", "count": 1, "Hirshfeld_charge_e": 0.51}, {"part": "Me", "count": 1, "distances_Å": {"Zn–C": 1.939}, "Hirshfeld_charge_e": -0.24}, {"part": "vinyl", "count": 1, "distances_Å": {"Zn–C": 1.93}, "Hirshfeld_charge_e": -0.27}], "angles_degrees": {"C–Zn–C": [179]}, "zero_point_energy_eV": 2.1, "atoms_Å": "Zn 0.000 0.000 0.000; C 0.150 1.157 -1.549; H 0.038 0.592 -2.479; H 1.124 1.654 -1.578; H -0.618 1.936 -1.538; C 0.936 -1.465 2.303; C -0.118 -1.148 1.547; H 1.937 -1.094 2.094; H 0.857 -2.113 3.175; H -1.069 -1.582 1.859"}}, {"species": "ZnMe(vinyl)⁺", "spin": "doublet", "⟨S²⟩_in_ωB97M-V": 0.75, "starts_relaxed": {"by the learned potential": 22, "by DFT": 2}, "in_ωB97X-D3(BJ)": {"parts": [{"part": "Zn", "count": 1, "Hirshfeld_charge_e": 0.64, "Hirshfeld_spin": 0.07}, {"part": "Me", "count": 1, "distances_Å": {"Zn–C": 1.928}, "Hirshfeld_charge_e": -0.05, "Hirshfeld_spin": 0.07}, {"part": "vinyl", "count": 1, "distances_Å": {"Zn–C": 2.073}, "Hirshfeld_charge_e": 0.41, "Hirshfeld_spin": 0.86}], "angles_degrees": {"C–Zn–C": [177]}, "zero_point_energy_eV": 2.033, "atoms_Å": "Zn 0.000 0.000 0.000; C 0.133 1.054 -1.608; H 0.218 0.381 -2.462; H 1.015 1.692 -1.545; H -0.763 1.668 -1.705; C 0.943 -1.599 2.220; C -0.176 -1.038 1.785; H 1.906 -1.089 2.243; H 0.943 -2.649 2.534; H -1.214 -1.241 2.050"}}], "run_times": ["ωB97X-D3(BJ) relaxations of a neutral species, with its vibrations, and its single points in four functionals and with spin–orbit coupling, and its ions at that structure, its Hartree–Fock orbitals and its dipole in small fields, in PySCF, 4 runs (4 to 10 atoms): 35 to 567 s each on 4 vCPUs (AMD EPYC).", "CCSD(T) in a quadruple-zeta basis, in PySCF, 3 runs (10 atoms): 166 to 697 s each on 16 vCPUs (AMD EPYC, Intel Xeon).", "search over the ions' shapes, conformers and spins, with the learned potential OrbMol-v2, 4 runs (4 to 10 atoms): 16 to 47 s each on 4 vCPUs (AMD EPYC).", "ωB97X-D3(BJ) relaxations of a cation, with its vibrations, and its single points in four functionals and with spin–orbit coupling, in PySCF, 4 runs (4 to 10 atoms): 17 to 748 s each on 4 vCPUs (AMD EPYC).", "ωB97X-D3(BJ) relaxations of an anion, in PySCF (10 atoms): 222 s on 4 vCPUs (AMD EPYC).", "ωB97X-D3(BJ) relaxations of a neutral species, with its vibrations, and its single points in four functionals and with spin–orbit coupling, in PySCF (6 atoms): 149 s on 4 vCPUs (AMD EPYC).", "CCSD(T) in a quadruple-zeta basis, in PySCF, 7 runs (5 to 6 atoms): 27 to 225 s each on 8 vCPUs (AMD EPYC, Intel Xeon).", "CCSD(T) in a quadruple-zeta basis, in PySCF, 6 runs (4 to 5 atoms): 9 to 20 s each on 4 vCPUs (AMD EPYC).", "ωB97X-D3(BJ) relaxations of an anion, with its vibrations, and its single points in four functionals and with spin–orbit coupling, in PySCF, 3 runs (4 to 5 atoms): 29 to 119 s each on 4 vCPUs (AMD EPYC)."]}